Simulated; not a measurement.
{"formula": "Y3InC", "space_group": "Pm-3m", "property": "phonon spectrum", "method": {"name": "harmonic phonons by finite displacements in r²SCAN", "program": "The DFT code for the forces and phonopy 4.13 for the interpolation, with our own scripts for the force constants and sums", "known_error": "In our tests on crystals that r²SCAN makes metals without moments, the entropy at 298 K was typically 2% from the measured one and at worst 13% too low (13 crystals), the highest optical frequency at Γ, without any longitudinal shift, typically 4% and at worst 14% (14), and the zone's boundary wasn't tested."}, "notes": ["The force constants are from frozen waves at 6 distinct wavevectors, on a superlattice that is at least 17 Å across.", "The electrons are smeared by 0.15 eV, which weakens any anomaly that comes from the Fermi surface.", "The sums over the modes are given whether or not the crystal survives to each temperature, and leave out anharmonicity, thermal expansion and the electrons' part.", "The k-points can move a metal's low modes far: in our tests a denser mesh raised one by half in one metal, and made a large imaginary one real in another.", "An instability that the Fermi surface causes between the calculated wavevectors could be missed, as could a weak one to a uniform strain.", "The Debye temperature is that of a Debye spectrum with the same mean frequency, and can lie far from the usual one, which rests on the sound waves.", "The dispersion's lines are in the reciprocal axes of the conventional cell, and run from Γ up to the wave that doubles the primitive cell. A point with * is interpolated, which is least sure for the lowest branches, and can make a real mode imaginary."], "caution": "Some of these results are doubtful; see the notes after them.", "values": {"has_imaginary_modes": false, "highest_frequency_cm-1": 511, "optical_frequencies_at_gamma_cm-1": [101, 101, 101, 114, 114, 114, 197, 197, 197, 336, 336, 336], "frequencies_at_zone_boundary_cm-1": {"R": [44, 44, 44, 96, 96, 96, 164, 164, 164, 172, 172, 265, 493, 493, 493], "M": [45, 92, 93, 93, 121, 121, 122, 122, 161, 169, 179, 243, 367, 485, 485], "X": [86, 86, 89, 89, 100, 110, 128, 128, 137, 182, 182, 206, 371, 371, 511]}, "dispersion_cm-1": {"(ζ, 0, 0)": {"ζ = 0": [0, 0, 0, 101, 101, 101, 114, 114, 114, 197, 197, 197, 336, 336, 336], "ζ = 1/8*": [29, 29, 46, 102, 102, 107, 113, 115, 115, 195, 195, 198, 342, 342, 372], "ζ = 1/4*": [54, 54, 79, 101, 101, 112, 118, 118, 120, 191, 191, 200, 356, 356, 442], "ζ = 3/8*": [74, 74, 95, 96, 96, 111, 124, 124, 132, 185, 185, 204, 367, 367, 494], "ζ = 1/2": [86, 86, 89, 89, 100, 110, 128, 128, 137, 182, 182, 206, 371, 371, 511]}, "(ζ, ζ, 0)": {"ζ = 0": [0, 0, 0, 101, 101, 101, 114, 114, 114, 197, 197, 197, 336, 336, 336], "ζ = 1/8*": [40, 41, 62, 102, 104, 108, 111, 115, 119, 192, 194, 201, 347, 365, 387], "ζ = 1/4": [67, 72, 93, 97, 104, 112, 114, 118, 145, 181, 184, 215, 362, 422, 460], "ζ = 3/8*": [60, 89, 91, 96, 112, 118, 120, 120, 170, 170, 172, 234, 366, 468, 485], "ζ = 1/2": [45, 92, 93, 93, 121, 121, 122, 122, 161, 169, 179, 243, 367, 485, 485]}, "(ζ, ζ, ζ)": {"ζ = 0": [0, 0, 0, 101, 101, 101, 114, 114, 114, 197, 197, 197, 336, 336, 336], "ζ = 1/8*": [48, 48, 72, 103, 103, 109, 113, 119, 119, 191, 191, 204, 370, 370, 398], "ζ = 1/4*": [73, 73, 92, 97, 98, 98, 137, 137, 143, 179, 179, 227, 429, 429, 459], "ζ = 3/8*": [60, 60, 63, 95, 95, 98, 157, 157, 160, 173, 173, 253, 474, 474, 479], "ζ = 1/2": [44, 44, 44, 96, 96, 96, 164, 164, 164, 172, 172, 265, 493, 493, 493]}}, "density_of_states": {"bin_width_cm-1": 40, "percent_of_modes": [0, 11, 33, 13, 16, 5, 1, 0, 1, 6, 4, 5, 5]}, "mean_frequency_cm-1": 188, "mean_frequency_by_element_cm-1": {"Y": 140, "In": 94, "C": 428}, "debye_temperature_of_the_mean_frequency_K": 361, "widest_gap_cm-1": 71, "branch_groups": [{"branches": 12, "range_cm-1": [0, 265], "kinetic_energy_percent": {"Y": 75, "In": 25}}, {"branches": 3, "range_cm-1": [336, 511], "kinetic_energy_percent": {"C": 98}}], "zero_point_energy_meV_per_atom": 35.0, "vibrational_free_energy_meV_per_atom": {"50 K": 34, "100 K": 30, "200 K": 11, "298 K": -20, "600 K": -154, "1000 K": -390}, "vibrational_entropy_J_per_K_mol_atoms": {"50 K": 3.9, "100 K": 12.2, "200 K": 24.9, "298 K": 33.7, "600 K": 50.3, "1000 K": 62.8}, "isochoric_heat_capacity_J_per_K_mol_atoms": {"50 K": 8.2, "100 K": 15.5, "200 K": 20.8, "298 K": 22.8, "600 K": 24.3, "1000 K": 24.7}, "isochoric_specific_heat_at_298_K_J_per_g_K": 0.289, "mean_on_site_force_constant_N_per_m": {"Y": 117, "In": 61, "C": 133}, "rms_displacement_along_one_axis_at_298_K_Å": {"Y": 0.084, "In": 0.09, "C": 0.074}, "rms_displacement_along_one_axis_at_0_K_Å": {"Y": 0.04, "In": 0.04, "C": 0.059}}, "structure": {"cell": {"a": 4.919}, "sites": [["Y", "3c", 0, 0.5, 0.5], ["In", "1a", 0, 0, 0], ["C", "1b", 0.5, 0.5, 0.5]], "relaxed_in": "r²SCAN", "starting_structure": "a calculated one from the Materials Project"}, "ground_state": {"method": "r²SCAN", "program": "dft", "energy_above_hull_meV_per_atom": 0, "magnetic_order": "none"}, "notes_on_the_results": {"notes": ["The zone's boundary is listed only where a wave doubles the cell. The softest mode there has 100% of its kinetic energy on Y. Y moves furthest.", "It's calculated as a metal, without LO–TO splitting, so if the real crystal has a gap, the top of each band of modes may be too low.", "The remaining notes are on the crystal's structure and ground state.", "The ground state's bands, in r²SCAN, touch or overlap only slightly, and that functional can close a real gap."]}, "run_times": {"this_property": ["r²SCAN single point (5 atoms, 864 k-points): 7 s on 4 vCPUs (AMD EPYC).", "r²SCAN single point, 15 runs: from 16 s (5 atoms, 864 k-points) to 75 s (20 atoms, 216 k-points) on 16 vCPUs, summing to 9.3 min.", "phonopy, phonon spectrum and thermal properties from given force constants (5 atoms): 2 s on 4 vCPUs (AMD EPYC).", "phonopy, phonon density of states from given force constants (5 atoms): 2 s on 4 vCPUs (AMD EPYC).", "phonopy, phonon dispersion from given force constants (5 atoms): 2 s on 4 vCPUs (AMD EPYC).", "Together these used 2.5 vCPU-hours."]}}